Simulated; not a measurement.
{"formula": "InAlCl4", "space_group": "Pnma", "property": "spin–orbit splittings at the band edges", "method": {"name": "r²SCAN with spin–orbit coupling", "program": "dft", "known_error": "In our tests on 11 semiconductors with no atom heavier than tellurium, r²SCAN's split-off energies were typically 5% under the measured ones (in Carrier and Wei, arXiv:cond-mat/0403409), while its gaps are usually too narrow, and its spin splittings have had only one test against measurement (Sakano et al., arXiv:1205.3005)."}, "notes": ["The bands, and so the gap, were made self-consistent with spin–orbit coupling, with no atom moved.", "The crystal has an inversion, which with time reversal keeps every level twofold, so no band's spins are split.", "Coordinates of k are in the reciprocal axes of the conventional cell.", "The remaining notes are on the crystal's structure and ground state.", "The gap of a halide in r²SCAN+rVV10 is typically 25 to 35% too narrow, by our tests."], "caution": "The crystal's structure or ground state is in some doubt; see the notes after the results.", "structure": {"cell": {"a": 10.509, "b": 6.948, "c": 9.265}, "sites": [["In", "4c", 0.2013, 0.25, 0.2249], ["Al", "4c", 0.0667, 0.25, 0.6874], ["Cl", "4c", 0.2406, 0.25, 0.566], ["Cl", "4c", 0.4014, 0.25, 0.9473], ["Cl", "8d", 0.0667, 0.0011, 0.8247]], "relaxed_in": "r²SCAN+rVV10", "starting_structure": "a measured one from the Crystallography Open Database"}, "values": {"r²SCAN_gap_without_the_coupling_eV": 4.3, "r²SCAN_gap_with_the_coupling_eV": 4.26, "valence_top_at": "near k = (0.02, 0.31, 0.02)", "conduction_bottom_at": "zone-boundary point k = (0, 0.5, 0.5)", "valence_spin_splitting_meV": 0, "valence_spin_splitting_coefficient_α_eV_Å": 0, "conduction_spin_splitting_meV": 0, "conduction_spin_splitting_coefficient_α_eV_Å": 0}, "ground_state": {"method": "r²SCAN+rVV10", "program": "dft", "energy_above_hull_meV_per_atom": 0, "magnetic_order": "none"}, "notes_on_the_results": {"notes": ["Without the coupling, neither edge is a threefold level that lies clear of the other bands, so no split-off energy is given.", "The remaining notes are on the crystal's structure and ground state.", "Its volume ends 5% smaller than in the measured structure from which it began, which is beyond the usual error."]}, "run_times": {"this_property": ["r²SCAN single point (24 atoms, 16 k-points): 16 s on 4 vCPUs (AMD EPYC).", "r²SCAN single point (24 atoms, 60 k-points): 8 s on 16 vCPUs (AMD EPYC).", "r²SCAN single point with band energies, 4 runs (24 atoms, 16 k-points): from 9 s (bands at 11 k-points) to 16 s (bands at 42 k-points) on 16 vCPUs (AMD EPYC), summing to 46 s.", "r²SCAN single point with band energies, 2 runs (24 atoms, 16 k-points): 19 s (bands at 7 k-points) and 19 s (bands at 6 k-points) on 4 vCPUs (AMD EPYC).", "r²SCAN+SOC single point with band energies (24 atoms, 16 k-points, with a search for the band edges over many further k-points): 33 s on 16 vCPUs (AMD EPYC).", "Together these used 27 vCPU-minutes."]}}